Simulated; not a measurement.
{"formula": "PaOsSn", "space_group": "P-62m", "property": "plasma frequency and Fermi velocity", "method": {"name": "r²SCAN", "program": "The DFT code and BoltzTraP2 26.3.1", "known_error": "In our tests on 28 metals, its plasma frequencies missed the measured ones by 13% in the median and were mostly too high, most of all in the magnets Fe and FeSn, at 1.7 and 2.6 times the measured."}, "notes": ["BoltzTraP2 interpolated the bands from 108 irreducible k-points. The sums over the Fermi surface are at 300 K, without spin–orbit coupling. The plasma frequency is Drude's, unscreened. All electrons are taken to have one mean free path λ, which isn't calculated. Correlations that make electrons heavier are left out.", "In reality an actinide's 5f bands are much changed by spin–orbit coupling and by correlation, which are left out, so these figures are only a rough guide wherever those bands reach the Fermi level.", "The remaining notes are on the crystal's structure and ground state.", "Few compounds of Pa have been made, so a missing competing phase is likelier than usual.", "DFT can miss strong correlation in the 5f bands of protactinium, so the real states at the Fermi level may be quite different."], "structure": {"cell": {"a": 7.398, "c": 4.014}, "sites": [["Pa", "3f", 0.411, 0, 0], ["Os", "1a", 0, 0, 0], ["Os", "2d", "1/3", "2/3", 0.5], ["Sn", "3g", 0.7469, 0, 0.5]], "relaxed_in": "r²SCAN", "starting_structure": "a calculated one from the Alexandria database"}, "values": {"plasma_frequency_eV": 1.87, "rms_fermi_velocity_1e5_m_per_s": 2.88, "resistivity_times_mean_free_path_1e-16_ohm_m2": 46.2, "lowest_plasma_frequency_eV": 1.51, "highest_plasma_frequency_eV": 2.45, "resistivity_times_mean_free_path_along_best_axis_1e-16_ohm_m2": 28.2, "resistivity_times_mean_free_path_along_worst_axis_1e-16_ohm_m2": 68.0}, "ground_state": {"method": "r²SCAN", "program": "dft", "energy_above_hull_meV_per_atom": 0, "magnetic_order": "none"}, "notes_on_the_results": {"notes": ["The plasma frequency is 1.51 eV in the ab plane and 2.45 along c, with a root mean square of 1.87. On their own k-mesh, these sums have 0.34 states per eV and atom at the Fermi level.", "The resistivity times λ is 68.0 × 10⁻¹⁶ Ω m² in the ab plane and 28.2 along c, with a harmonic mean of 46.2.", "The remaining notes are on the crystal's structure and ground state.", "Spin–orbit coupling takes the ground state's density of states at the Fermi level from 0.37 to 0.45 per eV per atom."]}, "run_times": {"this_property": ["r²SCAN single point with band energies, 2 runs (9 atoms, 270 k-points): 40 s (bands at 56 k-points) and 44 s (bands at 108 k-points) on 4 vCPUs (Intel Xeon).", "r²SCAN single point with band energies (9 atoms, 270 k-points, bands at 320 k-points): 51 s on 16 vCPUs (Intel Xeon).", "BoltzTraP2, band interpolation and Boltzmann transport, 2 runs (9 atoms, 9 bands): 4 s (56 irreducible k-points) and 4 s (108 irreducible k-points) on 4 vCPUs (AMD EPYC).", "Together these used 20 vCPU-minutes."]}}